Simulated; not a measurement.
{"formula": "HfTi2GaC", "space_group": "P4/mmm", "property": "plasma frequency and Fermi velocity", "method": {"name": "r²SCAN", "program": "The DFT code and BoltzTraP2 26.3.1", "known_error": "In our tests on 28 metals, its plasma frequencies missed the measured ones by 13% in the median and were mostly too high, most of all in the magnets Fe and FeSn, at 1.7 and 2.6 times the measured."}, "notes": ["BoltzTraP2 interpolated the bands from 250 irreducible k-points. The sums over the Fermi surface are at 300 K, without spin–orbit coupling. The plasma frequency is Drude's, unscreened. All electrons are taken to have one mean free path λ, which isn't calculated. Correlations that make electrons heavier are left out.", "These are the figures of the magnetic order that is given, and can change much with that order."], "caution": "The crystal's structure or ground state is in some doubt; see the notes after the results.", "structure": {"cell": {"a": 4.151, "c": 4.46}, "sites": [["Hf", "1a", 0, 0, 0], ["Ti", "2e", 0, 0.5, 0.5], ["Ga", "1c", 0.5, 0.5, 0], ["C", "1b", 0, 0, 0.5]], "relaxed_in": "r²SCAN", "starting_structure": "a calculated one from the Alexandria database"}, "values": {"plasma_frequency_eV": 3.11, "rms_fermi_velocity_1e5_m_per_s": 3.26, "resistivity_times_mean_free_path_1e-16_ohm_m2": 17.8, "lowest_plasma_frequency_eV": 3.09, "highest_plasma_frequency_eV": 3.12, "resistivity_times_mean_free_path_along_best_axis_1e-16_ohm_m2": 17.2, "resistivity_times_mean_free_path_along_worst_axis_1e-16_ohm_m2": 19.0, "spin_polarisation_of_current_percent": -42}, "ground_state": {"method": "r²SCAN", "program": "dft", "energy_above_hull_meV_per_atom": 109, "magnetic_order": "ferromagnetic", "kind_of_order_is_decided_in_this_method": false}, "notes_on_the_results": {"notes": ["The plasma frequency is 3.12 eV in the ab plane and 3.09 along c, with a root mean square of 3.11.", "The resistivity times λ is 17.2 × 10⁻¹⁶ Ω m² in the ab plane and 19.0 along c, with a harmonic mean of 17.8.", "The mean plasma frequency is 1.68 eV for the majority spin and 2.62 eV for the minority spin, which add in squares. In these sums the two spins have 0.28 and 0.25 states per eV and atom, with root-mean-square velocities of 2.43 and 3.98 × 10⁵ m/s. With one relaxation time, the current's spin polarisation is 42%, in favour of the minority spin.", "The remaining notes are on the crystal's structure and ground state.", "The magnetic order is undecided, since the lowest states are too close to rank with confidence. DFT often gives a metal weak moments that the real one lacks, so this one's may not be real."]}, "run_times": {"this_property": ["r²SCAN single point with band energies (5 atoms, 1,134 k-points, bands at 100 k-points, spin-polarised): 16 s on 4 vCPUs (AMD EPYC).", "r²SCAN single point with band energies, 2 runs (5 atoms, 1,134 k-points, spin-polarised): 10 s (bands at 250 k-points) and 14 s (bands at 320 k-points) on 16 vCPUs (AMD EPYC).", "BoltzTraP2, band interpolation and Boltzmann transport, 2 runs (5 atoms, 7 bands): 5 s (100 irreducible k-points) and 5 s (250 irreducible k-points) on 4 vCPUs (AMD EPYC).", "Together these used 8.1 vCPU-minutes."]}}